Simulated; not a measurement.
{"formula": "Sr2Pd4Sn3", "space_group": "Cmce", "property": "plasma frequency and Fermi velocity", "method": {"name": "r²SCAN", "program": "The DFT code and BoltzTraP2 26.3.1", "known_error": "In our tests on 28 metals, its plasma frequencies missed the measured ones by 13% in the median and were mostly too high, most of all in the magnets Fe and FeSn, at 1.7 and 2.6 times the measured."}, "notes": ["BoltzTraP2 interpolated the bands from 4796 irreducible k-points. The sums over the Fermi surface are at 300 K, without spin–orbit coupling. The plasma frequency is Drude's, unscreened. All electrons are taken to have one mean free path λ, which isn't calculated. Correlations that make electrons heavier are left out."], "values": {"plasma_frequency_eV": 3.71, "rms_fermi_velocity_1e5_m_per_s": 5.05, "resistivity_times_mean_free_path_1e-16_ohm_m2": 19.6, "lowest_plasma_frequency_eV": 3.62, "highest_plasma_frequency_eV": 3.82, "resistivity_times_mean_free_path_along_best_axis_1e-16_ohm_m2": 18.3, "resistivity_times_mean_free_path_along_worst_axis_1e-16_ohm_m2": 20.9}, "structure": {"cell": {"a": 6.304, "b": 16.612, "c": 7.542}, "sites": [["Sr", "8f", 0, 0.1011, 0.4146], ["Pd", "8e", 0.25, 0.4277, 0.25], ["Pd", "8f", 0, 0.1711, 0.0118], ["Sn", "4a", 0, 0, 0], ["Sn", "8e", 0.25, 0.2628, 0.25]], "relaxed_in": "r²SCAN", "starting_structure": "a calculated one from the Alexandria database"}, "ground_state": {"method": "r²SCAN", "program": "dft", "energy_above_hull_meV_per_atom": 31, "magnetic_order": "none"}, "notes_on_the_results": {"notes": ["The plasma frequency is 3.82 eV along c, 3.69 along b and 3.62 along a, with a root mean square of 3.71. On their own k-mesh, these sums have 0.45 states per eV and atom at the Fermi level.", "The resistivity times λ is 18.3 × 10⁻¹⁶ Ω m² along c, 19.6 along b and 20.9 along a, with a harmonic mean of 19.6."]}, "run_times": {"this_property": ["r²SCAN single point with band energies, 19 runs (18 atoms, 120 k-points): from 26 s (bands at 42 k-points) to 2.0 min (bands at 320 k-points) on 16 vCPUs, summing to 19 min.", "BoltzTraP2, band interpolation and Boltzmann transport, 5 runs (18 atoms, 8 bands): from 2 s (42 irreducible k-points) to 14 s (1,670 irreducible k-points) on 4 vCPUs (Intel Xeon), summing to 27 s.", "BoltzTraP2, band interpolation and Boltzmann transport (18 atoms, 8 bands, 4,796 irreducible k-points): 66 s on 32 vCPUs (AMD EPYC).", "Together these used 5.8 vCPU-hours."]}}